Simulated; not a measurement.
{"material": "amorphous Ca₀.₆Hf₀.₄O₁.₄ on InAs", "family": "amorphous insulators on silicon, germanium and other cubic channels", "design": {"channel": "InAs", "host": "Ca", "guest": "Hf", "share": 0.4, "nitrogen": 0}, "what": "one cell of amorphous Ca₀.₆Hf₀.₄O₁.₄", "formula": "Ca27Hf18O63", "method": "Quenched from the melt with the learned potential PET-MAD, which also gave the vibrations, and relaxed with its cell in r²SCAN (our DFT code). The gap with vibrations is from one snapshot, so its difference from the gap at rest is noisy. A gap is at Γ. It passes over one filled level for every 20 anions, and up to as many empty ones that are spread over fewer than ten atoms. The optical permittivity is from r²SCAN in VASP.", "check_against_measurements": {"summary": "This method failed its check, against internal photoemission from one group on 12 channels and photoemission from seven groups on silicon. Between channels, a change in the insulator's conduction edge over the channel's valence edge was 0.68 eV off (root mean square), where 0.5 was allowed and predicting no change gives 0.70. A change of insulator was 0.69 eV off for electrons, against 0.64, and 0.87 for holes, against 0.92. Without silica, both were about twice as far off as predicting no change. Against internal photoemission, the conduction edges of insulators other than silica lay 0.5 eV too low on silicon, on average, and 0.5 eV too high on germanium. Barriers for holes were 0.7 eV too high on average, and Al₂O₃'s and HfO₂'s on silicon 0.9 to 2.3 eV too high. Nine of the alloy channels weren't compared, SiGe among them. The channel's gap, which the barrier for electrons subtracts, is unchecked, as are the density, the permittivity and the bonds.", "properties": {}}, "caveats": ["By our own rule, a cell is partly crystallised if its cations' strongest Bragg peak is over half a perfect crystal's. Glassy ones have 0.15 to 0.4 of it, and some lie between.", "The hybrid's gaps of these glasses can miss those of real films by about 2 eV either way. Silica's is 9.9 eV against a measured 8.9 (Afanas'ev and Stesmans, 2000)."], "quench_ps": 14.7, "partly_crystallised": false, "density_g_cm3": 5.313, "optical_permittivity_zz": 3.366, "gap_ev": {"r2scan": 4.111, "hse06": 5.096, "dielectric_dependent_pbe0": 6.256, "dielectric_dependent_pbe0_with_vibrations": 5.977}, "cations": {"Ca": {"anions_around": 5.519, "median_bond_angstrom": 2.363}, "Hf": {"anions_around": 5.5, "median_bond_angstrom": 2.062}}, "largest_force_left_ev_angstrom": 0.039, "structure_from_learned_potential": {"lattice_angstrom": [[11.812, 0.0, 0.0], [0.0, 11.812, 0.0], [0.0, 0.0, 11.812]], "sites_fractional": [["Ca", 0.7516, 0.704, 0.0027], ["O", 0.7591, 0.4969, 0.4494], ["O", 0.2949, 0.4144, 0.6691], ["Ca", 0.2303, 0.1538, 0.9586], ["Hf", 0.9787, 0.0425, 0.9488], ["O", 0.8166, 0.4125, 0.1976], ["O", 0.1469, 0.4331, 0.475], ["Hf", 0.3049, 0.7473, 0.2099], ["O", 0.0405, 0.8269, 0.6192], ["O", 0.7409, 0.9621, 0.3636], ["O", 0.8267, 0.7664, 0.8116], ["O", 0.2692, 0.2238, 0.496], ["O", 0.0237, 0.256, 0.2527], ["O", 0.6064, 0.0364, 0.8984], ["Hf", 0.185, 0.7804, 0.7004], ["Ca", 0.2341, 0.8727, 0.9629], ["Hf", 0.4243, 0.3104, 0.1351], ["O", 0.5956, 0.6394, 0.3493], ["Ca", 0.4818, 0.6033, 0.9985], ["Ca", 0.7444, 0.3145, 0.3631], ["O", 0.256, 0.8536, 0.3274], ["Ca", 0.8729, 0.7298, 0.6267], ["Ca", 0.7121, 0.1382, 0.0215], ["Hf", 0.6802, 0.3964, 0.0899], ["O", 0.4705, 0.1663, 0.2429], ["O", 0.4053, 0.5899, 0.8304], ["O", 0.5623, 0.9007, 0.6484], ["Ca", 0.2152, 0.3009, 0.3204], ["O", 0.5291, 0.9257, 0.3875], ["O", 0.7655, 0.7601, 0.1817], ["O", 0.2758, 0.8641, 0.5759], ["O", 0.9132, 0.8928, 0.0207], ["Ca", 0.7215, 0.9378, 0.7783], ["Ca", 0.9246, 0.9233, 0.4367], ["O", 0.922, 0.1309, 0.0901], ["Hf", 0.9248, 0.3068, 0.1172], ["O", 0.0271, 0.0644, 0.4987], ["O", 0.2014, 0.071, 0.6828], ["O", 0.3553, 0.4066, 0.2614], ["Hf", 0.4665, 0.5341, 0.2979], ["Ca", 0.006, 0.0227, 0.6813], ["O", 0.7956, 0.309, 0.9953], ["Ca", 0.4897, 0.1845, 0.8462], ["Ca", 0.6932, 0.4335, 0.8249], ["Ca", 0.8054, 0.9539, 0.1802], ["Hf", 0.6654, 0.8973, 0.5112], ["O", 0.7025, 0.5298, 0.661], ["Ca", 0.1094, 0.5659, 0.9794], ["O", 0.3777, 0.0259, 0.9388], ["O", 0.0696, 0.9276, 0.8541], ["Hf", 0.1251, 0.476, 0.6347], ["Ca", 0.5894, 0.7994, 0.2398], ["Ca", 0.3322, 0.0432, 0.1974], ["O", 0.3875, 0.4275, 0.0062], ["Ca", 0.4661, 0.2597, 0.5004], ["O", 0.4232, 0.1654, 0.6634], ["O", 0.7171, 0.7361, 0.5058], ["O", 0.8625, 0.3753, 0.7582], ["O", 0.3186, 0.8294, 0.799], ["O", 0.5242, 0.3659, 0.7963], ["O", 0.6074, 0.9736, 0.1349], ["O", 0.3063, 0.2641, 0.8354], ["O", 0.5691, 0.2727, 0.0338], ["O", 0.9486, 0.6661, 0.0116], ["O", 0.8632, 0.3034, 0.51], ["O", 0.1141, 0.7093, 0.8459], ["O", 0.9674, 0.5496, 0.607], ["O", 0.3293, 0.6376, 0.3594], ["O", 0.2004, 0.6351, 0.614], ["O", 0.5047, 0.4604, 0.4582], ["Ca", 0.484, 0.7392, 0.7532], ["O", 0.0212, 0.3857, 0.0086], ["Hf", 0.5124, 0.9347, 0.997], ["Hf", 0.9694, 0.7846, 0.8946], ["Hf", 0.6088, 0.0848, 0.3037], ["O", 0.1344, 0.0236, 0.0711], ["O", 0.4519, 0.6577, 0.1745], ["Hf", 0.8407, 0.4419, 0.5949], ["Hf", 0.0086, 0.3365, 0.8341], ["O", 0.9772, 0.9544, 0.2576], ["O", 0.6641, 0.5304, 0.9926], ["O", 0.9691, 0.7301, 0.3624], ["O", 0.3813, 0.8677, 0.1111], ["O", 0.056, 0.1808, 0.8804], ["O", 0.7261, 0.1712, 0.2176], ["O", 0.0825, 0.3025, 0.6716], ["Ca", 0.2074, 0.023, 0.4787], ["Ca", 0.9953, 0.7764, 0.1751], ["O", 0.1111, 0.4672, 0.8153], ["O", 0.2855, 0.2218, 0.1214], ["Hf", 0.376, 0.4256, 0.8293], ["O", 0.1948, 0.1015, 0.3063], ["Ca", 0.4037, 0.8011, 0.4617], ["O", 0.6195, 0.1821, 0.435], ["Ca", 0.0346, 0.2491, 0.4829], ["Ca", 0.8056, 0.6387, 0.3268], ["Hf", 0.0611, 0.0865, 0.2115], ["Ca", 0.3786, 0.9814, 0.7004], ["O", 0.5664, 0.4213, 0.2118], ["O", 0.8053, 0.9289, 0.6008], ["O", 0.5682, 0.7858, 0.9386], ["O", 0.482, 0.6646, 0.5775], ["Ca", 0.1336, 0.7131, 0.4424], ["Hf", 0.2596, 0.2254, 0.6679], ["O", 0.1779, 0.7153, 0.1089], ["Hf", 0.6195, 0.5856, 0.5165], ["Ca", 0.3463, 0.5359, 0.5344], ["O", 0.8558, 0.0544, 0.8423]]}, "structure_after_r2scan": {"lattice_angstrom": [[11.99, -0.008, -0.224], [-0.008, 11.761, 0.192], [-0.224, 0.192, 11.76]], "sites_fractional": [["Ca", 0.7555, 0.6989, 0.9964], ["O", 0.7568, 0.5004, 0.4532], ["O", 0.2914, 0.4214, 0.674], ["Ca", 0.2299, 0.1419, 0.9507], ["Hf", 0.9735, 0.0434, 0.9615], ["O", 0.8183, 0.4144, 0.2028], ["O", 0.1366, 0.4454, 0.4774], ["Hf", 0.3121, 0.7423, 0.204], ["O", 0.0316, 0.8465, 0.6299], ["O", 0.7425, 0.9698, 0.3609], ["O", 0.8262, 0.7747, 0.8117], ["O", 0.2624, 0.2329, 0.4927], ["O", 0.025, 0.2534, 0.2573], ["O", 0.6023, 0.0379, 0.8928], ["Hf", 0.1819, 0.7842, 0.6845], ["Ca", 0.2374, 0.8627, 0.9515], ["Hf", 0.4227, 0.3042, 0.1357], ["O", 0.5959, 0.6335, 0.3474], ["Ca", 0.4899, 0.604, 0.9992], ["Ca", 0.7376, 0.3192, 0.374], ["O", 0.2805, 0.8613, 0.3074], ["Ca", 0.868, 0.7383, 0.6317], ["Ca", 0.7148, 0.1325, 0.0164], ["Hf", 0.6745, 0.3801, 0.0996], ["O", 0.4653, 0.1621, 0.253], ["O", 0.4118, 0.5914, 0.8269], ["O", 0.5579, 0.908, 0.6447], ["Ca", 0.2154, 0.2902, 0.3085], ["O", 0.5315, 0.9253, 0.3794], ["O", 0.7553, 0.7514, 0.1749], ["O", 0.2755, 0.8789, 0.574], ["O", 0.9149, 0.8877, 0.0247], ["Ca", 0.7197, 0.9479, 0.7772], ["Ca", 0.9191, 0.9489, 0.4554], ["O", 0.9168, 0.1282, 0.1016], ["Hf", 0.9197, 0.3071, 0.1228], ["O", 0.0259, 0.0846, 0.5057], ["O", 0.2064, 0.0812, 0.6911], ["O", 0.358, 0.396, 0.2636], ["Hf", 0.4668, 0.5257, 0.301], ["Ca", 0.0195, 0.0479, 0.6953], ["O", 0.7903, 0.3083, 0.9999], ["Ca", 0.4892, 0.1871, 0.8467], ["Ca", 0.6981, 0.4308, 0.8327], ["Ca", 0.8076, 0.9323, 0.1854], ["Hf", 0.6588, 0.9052, 0.5105], ["O", 0.7088, 0.534, 0.6651], ["Ca", 0.1109, 0.568, 0.9801], ["O", 0.3779, 0.0194, 0.9243], ["O", 0.0656, 0.9386, 0.8658], ["Hf", 0.1257, 0.4814, 0.6436], ["Ca", 0.588, 0.794, 0.2393], ["Ca", 0.3308, 0.0301, 0.2058], ["O", 0.3885, 0.4319, 0.0101], ["Ca", 0.4627, 0.2514, 0.4808], ["O", 0.4224, 0.1742, 0.6581], ["O", 0.7102, 0.7448, 0.5135], ["O", 0.867, 0.3792, 0.766], ["O", 0.315, 0.8239, 0.7908], ["O", 0.5255, 0.3705, 0.8032], ["O", 0.614, 0.9792, 0.1314], ["O", 0.3108, 0.2642, 0.8379], ["O", 0.5605, 0.2649, 0.0358], ["O", 0.9531, 0.6651, 0.0055], ["O", 0.8638, 0.3105, 0.5184], ["O", 0.1136, 0.718, 0.8391], ["O", 0.9688, 0.5569, 0.6108], ["O", 0.3262, 0.6289, 0.3538], ["O", 0.1986, 0.6395, 0.6025], ["O", 0.5045, 0.4587, 0.4653], ["Ca", 0.4844, 0.7432, 0.7485], ["O", 0.0169, 0.3824, 0.0123], ["Hf", 0.5143, 0.9342, 0.9937], ["Hf", 0.9719, 0.7901, 0.8911], ["Hf", 0.6143, 0.0886, 0.2969], ["O", 0.1274, 0.0248, 0.081], ["O", 0.4526, 0.6506, 0.1733], ["Hf", 0.8427, 0.4486, 0.601], ["Hf", 0.0122, 0.3377, 0.8394], ["O", 0.9802, 0.943, 0.2738], ["O", 0.664, 0.5219, 0.0003], ["O", 0.9778, 0.6659, 0.3165], ["O", 0.39, 0.8629, 0.1023], ["O", 0.0518, 0.177, 0.879], ["O", 0.7145, 0.1991, 0.2126], ["O", 0.0839, 0.3084, 0.6749], ["Ca", 0.2005, 0.0362, 0.4879], ["Ca", 0.0091, 0.7716, 0.169], ["O", 0.115, 0.4694, 0.8208], ["O", 0.2887, 0.2149, 0.113], ["Hf", 0.3803, 0.4279, 0.8357], ["O", 0.1962, 0.0972, 0.3078], ["Ca", 0.3956, 0.8111, 0.4592], ["O", 0.623, 0.1752, 0.4357], ["Ca", 0.0328, 0.2695, 0.4791], ["Ca", 0.8075, 0.6015, 0.2937], ["Hf", 0.0573, 0.0794, 0.2201], ["Ca", 0.3789, 0.9863, 0.7071], ["O", 0.5677, 0.4159, 0.22], ["O", 0.7975, 0.94, 0.6023], ["O", 0.5702, 0.7875, 0.9364], ["O", 0.4854, 0.6699, 0.5731], ["Ca", 0.1262, 0.6235, 0.41], ["Hf", 0.2657, 0.2359, 0.6662], ["O", 0.1836, 0.716, 0.1005], ["Hf", 0.6226, 0.5917, 0.5164], ["Ca", 0.3552, 0.5403, 0.5431], ["O", 0.8416, 0.0642, 0.8638]]}, "run_times": ["r²SCAN and HSE06 on the channel's crystal in our DFT code (8 atoms): 52 s on 16 vCPUs (AMD EPYC).", "melt, quench and vibrations of the glass with PET-MAD, 6 runs (108 atoms): 1,564 to 2,542 s each on 4 vCPUs (AMD EPYC).", "r²SCAN relaxation of the glass in our DFT code, 6 runs (108 atoms): 190 to 633 s each on 16 vCPUs (AMD EPYC, Intel Xeon).", "levels of the glass in our DFT code, once with HSE06 and twice with dielectric-dependent PBE0, 6 runs (108 atoms): 453 to 905 s each on 16 vCPUs (AMD EPYC, Intel Xeon).", "melt and quench of the insulator on the channel with PET-MAD, 10 runs (256 atoms): 740 to 1,369 s each on 16 vCPUs (AMD EPYC, Intel Xeon).", "r²SCAN relaxation of the stack in our DFT code, 10 runs (256 atoms): 409 to 1,221 s each on 16 vCPUs (AMD EPYC, Intel Xeon)."]}